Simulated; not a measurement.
{"formula": "V3Ni", "space_group": "Pm-3n", "property": "magnetic moments under pressure", "method": {"name": "r²SCAN, from cells of slightly less and more volume with the shape and atoms relaxed, at 0 K", "program": "dft", "known_error": "In our tests of r²SCAN on three strongly magnetic metals, the net moment's fall with pressure was within 12% of the measured one in two of them, but three times too small in YFe₂, and in 29 crystals whose d ln m/d ln V was 1 or more, another meta-GGA found no magnetic order in half, and typically differed by a factor of two in the rest."}, "caution": "The crystal's structure or ground state is in some doubt; see the notes after the results.", "structure": {"cell": {"a": 4.641}, "sites": [["V", "6c", 0.25, 0, 0.5], ["Ni", "2a", 0, 0, 0]], "relaxed_in": "r²SCAN", "starting_structure": "a calculated one from the Materials Project"}, "values": {"log_moment_slope_with_log_volume": 7.33, "hydrostatic_bulk_modulus_GPa": 202}, "ground_state": {"method": "r²SCAN", "program": "dft", "energy_above_hull_meV_per_atom": 0, "magnetic_order": "antiferromagnetic"}, "notes_on_the_results": {"notes": ["With 2% less and more volume (steps of 0.02 in ln V), and the shape and atoms relaxed, in the same magnetic order, the pressure changes by +4.25 and −3.85 GPa, which is a bulk modulus of 202 GPa.", "The integral of the spin density's size, which is 0.31 μB per atom, changes by −14.04% when squeezed and by +15.28% when stretched, so d ln m/d ln V is 7.33.", "The remaining notes are on the crystal's structure and ground state.", "DFT often gives a metal weak moments that the real one lacks, so this one's may not be real."]}, "run_times": {"this_property": ["r²SCAN relaxation in a fixed cell, 6 runs (8 atoms, 864 k-points, spin-polarised): from 40 s (1 step) to 3.9 min (3 steps) on 16 vCPUs, summing to 15 min."]}}